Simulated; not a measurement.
{"formula": "UO3", "space_group": "I4_1/amd", "property": "electric field gradients and quadrupole couplings", "method": {"name": "r²SCAN", "program": "dft", "known_error": "In our tests on 74 crystals, 83 quadrupole couplings of various elements lay typically 10% from the measured ones, and within 25% four times in five, though small ones can be far off."}, "notes": ["The gradients are for atoms at rest. Vzz is the tensor's principal value of largest size. A coupling is the size of eQVzz/h, for the isotope's tabulated quadrupole moment Q (Stone, IAEA, INDC(NDS)-0833, 2021). A site's number counts its element's sites in the structure's order. The gradients are calculated with harder PAW data than usual, which can change the gradients at elements other than U by about a tenth.", "Spin–orbit coupling is left out, which can move the gradients at and beside U. In our tests it moved some heavy elements' by next to nothing, and Bi's in Bi₂Se₃ by over half.", "The remaining notes are on the crystal's structure and ground state.", "A real form can lie above another if it is made at high pressure or temperature. DFT can also misrank two forms, as r²SCAN puts rutile above anatase, and hcp Co above bcc.", "Where empty 5f levels set the gap, that in r²SCAN can be far narrower than a hybrid functional's, and we haven't tested it against measurement.", "With spin–orbit coupling a gap in r²SCAN is usually too narrow, so it needn't be nearer the real one than the gap without."], "caution": "Some of these results are doubtful; see the notes after them.", "values": {"sites": {"U1": {"Vzz_1e21_V_per_m2": -78.5, "asymmetry": 0.23, "Vzz_axis": "at 90° to its shortest bond (to O)"}, "U2": {"Vzz_1e21_V_per_m2": 81.2, "asymmetry": 0.94, "Vzz_axis": "at right angles to c (towards a neighbouring O)"}, "O1": {"Vzz_1e21_V_per_m2": 0.65, "asymmetry": 0.88, "isotope": "17O", "quadrupole_coupling_size_MHz": 0.402, "highest_NQR_line_MHz": 0.109}, "O2": {"Vzz_1e21_V_per_m2": 3.43, "asymmetry": 0.04, "isotope": "17O", "quadrupole_coupling_size_MHz": 2.13, "highest_NQR_line_MHz": 0.637}, "O3": {"Vzz_1e21_V_per_m2": -3.33, "asymmetry": 0.53, "isotope": "17O", "quadrupole_coupling_size_MHz": 2.06, "highest_NQR_line_MHz": 0.589}}}, "structure": {"origin_choice": 2, "cell": {"a": 6.941, "c": 19.967}, "sites": [["U", "8c", 0, 0, 0], ["U", "8e", 0, 0.25, 0.1874], ["O", "16h", 0, 0.0071, 0.4338], ["O", "16h", 0, 0.0485, 0.0923], ["O", "16h", 0, 0.0554, 0.7652]], "relaxed_in": "r²SCAN", "starting_structure": "a measured one from the Crystallography Open Database"}, "ground_state": {"method": "r²SCAN", "program": "dft", "energy_above_hull_meV_per_atom": 34, "magnetic_order": "none"}, "notes_on_the_results": {"notes": ["Where the asymmetry is near 1, Vzz's sign and axis say little.", "The remaining notes are on the crystal's structure and ground state.", "The crystal's relaxation began in space group Fddd with 32 atoms in the primitive cell, and ended within 0.03 Å of the higher symmetry of space group I4_1/amd.", "The crystal lies 34 meV per atom above another structure of this formula, one from our own calculations in space group I4/mmm."]}, "run_times": {"this_property": ["r²SCAN single point with electric field gradients (32 atoms, 96 k-points, 800 eV cutoff): 2.5 min on 16 vCPUs (Intel Xeon)."]}}